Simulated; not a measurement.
{"formula": "CaCu4Ge", "space_group": "F-43m", "property": "elastic stiffness", "method": {"name": "r²SCAN, from the stresses under strains of about 1% with the atoms relaxed, at 0 K", "program": "dft", "known_error": "In our tests of r²SCAN on semiconductors and insulators without moments, the bulk modulus was typically 6% from the measured one (167 crystals), and the shear modulus 4%, mostly too high (57). The strained cells have tetrahedra with Blöchl's correction."}, "notes": ["The constants are the independent ones, in Voigt's notation.", "The first three moduli are a polycrystal's, as Hill's means of Reuss's and Voigt's bounds, and they give the sound speeds and the Debye temperature. The hydrostatic bulk modulus is a single crystal's, in the limit of zero pressure. The minimum conductivity is Cahill's estimate of what vibrations alone would carry in the same solid fully disordered, at high temperature, and isn't the crystal's.", "An elastically stable crystal can still have unstable vibrations.", "The remaining notes are on the crystal's structure and ground state.", "In an intermetallic compound, boride, carbide or silicide of a transition metal, the gap in r²SCAN can be too wide as well as too narrow."], "values": {"bulk_modulus_GPa": 102, "shear_modulus_GPa": 40.2, "young_modulus_GPa": 106, "poisson_ratio": 0.33, "elastically_stable": true, "elastic_constants_GPa": {"C11": 142, "C12": 81.6, "C44": 48.8}, "density_g_per_cm3": 6.93, "hydrostatic_bulk_modulus_GPa": 102, "bulk_modulus_bounds_GPa": [102, 102], "shear_modulus_bounds_GPa": [39.1, 41.3], "universal_anisotropy_index": 0.28, "bulk_over_shear_modulus": 2.53, "young_moduli_along_x_y_z_GPa": [81.9, 81.9, 81.9], "linear_compressibilities_along_x_y_z_per_TPa": [3.28, 3.28, 3.28], "longitudinal_sound_speed_km_per_s": 4.73, "transverse_sound_speed_km_per_s": 2.41, "mean_sound_speed_km_per_s": 2.7, "debye_temperature_K": 328, "minimum_lattice_thermal_conductivity_W_per_m_K": 0.89}, "structure": {"cell": {"a": 7.059}, "sites": [["Ca", "4a", 0, 0, 0], ["Cu", "16e", 0.6248, 0.6248, 0.6248], ["Ge", "4c", 0.25, 0.25, 0.25]], "relaxed_in": "r²SCAN", "starting_structure": "a calculated one from the Alexandria database"}, "ground_state": {"method": "r²SCAN", "program": "dft", "energy_above_hull_meV_per_atom": 135, "magnetic_order": "none"}, "run_times": {"this_property": ["r²SCAN relaxation in a fixed cell for the elastic constants, 2 runs (6 atoms, 14×14×14 k-mesh, 4 steps): 15 to 27 s each on 16 vCPUs."]}}